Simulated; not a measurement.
{"formula": "TmCrO3", "space_group": "Pnma", "property": "relaxed structure and formation energy", "method": {"name": "r²SCAN+U (U = 1 eV on Cr)", "program": "our DFT code", "known_error": "On oxides and halides with a U in our tests, it missed measured formation enthalpies by 0.03 eV per atom and volumes by 1% on average. Its competing phases and elements may have used any of our builds. Put on one zero, their energies agreed within 0.13 meV per atom in nine of ten, but about one magnetic run in fifty ended in another state."}, "notes": ["A learned potential took the relaxation's first steps, and DFT finished it. No distortion of lower symmetry was looked for, except any that an order of spins or orbitals brings, so the crystal may be unstable against one.", "The hull is built from a list of measured and predicted phases of these elements, in the same method. Most of those were relaxed by a learned potential and then loosely by DFT, which in a few left the potential's cell as it was.", "The energies of the metals with a U, and of O₂, F₂ and Cl₂, each have a shift that is fitted to measured formation enthalpies.", "A label such as O1 counts that element's sites, in the structure's order.", "The formation energy is relative to hcp Tm (taken without spin, though weak 5d moments would lower that metal by about 25 meV per atom in r²SCAN with 4f frozen), Cr's fitted energy and O₂'s fitted energy.", "Tm is calculated as trivalent, with its 4f electrons held in the core, so their moment and levels are left out. Its PAW file is pslibrary's, regenerated with an added f projector that was set by agreement with VASP.", "Holding 4f in the core leaves false steps in formation energy from one lanthanide to the next. In our tests against measurement, and relative to La₂O₃, the sesquioxides in plain r²SCAN are bound too weakly by 0.4 eV for each Pr, 0.25 for Nd and 0.1 for Sm, and too strongly by up to 0.1 for Tb to Er and 0.2 for Tm. Gd's and Lu's, with 4f in the valence, are 0.15 and 0.2 too weak on that scale. The steps are smaller in alloys. The energy above the hull mostly cancels these steps. A frozen 4f shell overstates the lanthanides' contraction. In our r²SCAN tests against measured cells, insulators' volumes were typically 2% too large with Pr or Nd and 1 to 2% too small with Dy to Tm, against 0.5% too large with Y, La or Lu. Tm's empty 4f level may really lie below the conduction band, and narrow the gap.", "In our tests on oxides, the gap in r²SCAN with a U missed measured ones by 0.5 eV on average, and was about as often too wide as too narrow.", "r²SCAN+U can choose the wrong magnetic order, or give one to a crystal that really has none."], "caution": "Some of these results are doubtful; see the notes after them.", "structure": {"cell": {"a": 5.503, "b": 7.476, "c": 5.169}, "sites": [["Tm", "4c", 0.072, 0.25, 0.4791], ["Cr", "4a", 0, 0, 0], ["O", "4c", 0.4578, 0.25, 0.6168], ["O", "8d", 0.1955, 0.5589, 0.6896]], "relaxed_in": "r²SCAN+U (U = 1 eV on Cr)", "before_relaxation": {"source": "a calculated one from the Materials Project", "space_group": "Pnma", "cell": {"a": 5.51, "b": 7.484, "c": 5.166}, "sites": [["Tm", "4c", 0.0728, 0.25, 0.4785], ["Cr", "4a", 0, 0, 0], ["O", "4c", 0.4575, 0.25, 0.618], ["O", "8d", 0.1946, 0.5598, 0.6888]]}}, "values": {"formation_energy_eV_per_atom": -3.288, "energy_above_hull_meV_per_atom": 0, "band_gap_eV": 3.03, "gap_is_direct": false, "least_direct_gap_eV": 3.08, "density_g_per_cm3": 8.4, "volume_Å3_per_atom": 10.63, "magnetic_order_without_4f_moments": "antiferromagnetic", "kind_of_order_is_decided_in_this_method": true, "net_moment_without_4f_moments_μB_per_formula_unit": 0.0, "dimensions_of_bonding": 3, "is_polar": false, "nearest_neighbours_Å": {"Cr–O": 1.98, "Tm–O": 2.18}, "neighbours": {"Tm": "8 O at 2.18 to 2.64 Å [1 more O at 3.14 Å]", "Cr": "6 O (4 at 1.98 and 2 at 1.99 Å) [CrO₆ octahedron]", "O1": "2 Cr at 1.98 Å (142° apart) and 2 Tm at 2.18 and 2.24 Å", "O2": "2 Cr at 1.98 and 1.99 Å (144° apart) and 3 Tm (1 at 2.23, 1 at 2.43 and 1 at 2.64 Å)"}, "shortest_distances_of_other_pairs_Å": {"Tm–Cr": 3.01, "Tm–Tm": 3.63, "Cr–Cr": 3.74}, "lowest_mixture_of_other_formulas": [{"formula": "Tm3CrO6", "space_group": "R-3", "share_of_atoms": 0.667, "formation_energy_eV_per_atom": -3.682, "structure_is_from": "Alexandria"}, {"formula": "Cr2O3", "space_group": "R-3c", "share_of_atoms": 0.333, "formation_energy_eV_per_atom": -2.375, "structure_is_from": "the Materials Project"}], "energy_above_that_mixture_meV_per_atom": -42}, "measured": ["The measured optical gap is 3.29 eV, from a Tauc plot for a direct gap, at an unstated temperature, by diffuse reflectance, on a powder, taken here to be of the form with space group Pnma (Shi et al., Physical Review B, 2022). The calculation holds the 4f electrons of Tm in the core, and so leaves out their levels, which may set a measured gap.", "The measured magnetic order of its Cr atoms is antiferromagnetic, with Cr in a canted G-type pattern, at 3.5 K, by neutron diffraction, on a powder (Sharma et al., arXiv:2511.07579, 2025).", "The measured Néel temperature of its Cr atoms is 125 K, by magnetic susceptibility, on a polycrystal (Sharma et al., arXiv:2511.07579, 2025).", "A real order can be non-collinear, or repeat over a longer distance than any of the few arrangements that are calculated.", "Measured: band gap 3.29 eV (powder, UV-Vis diffuse reflectance)."], "notes_on_the_results": {"notes": ["Through its 8 O, Tm shares faces with 2 Cr, edges with 4 Tm and 4 Cr, and corners with 6 Tm and 2 Cr. Through its 6 O, Cr shares faces with 2 Tm, edges with 4 Tm, and corners with 2 Tm and 6 Cr (Cr–O–Cr 142 to 144°).", "Learned potentials relaxed some other structures of this formula and put them higher, and DFT didn't calculate them, so one may still be lower. The nearest is in space group R-3c, and is estimated to lie about 45 meV per atom higher.", "The relaxed crystal is itself among the listed phases, one from the Materials Project, and the Materials Project or the COD lists a sample in its space group.", "Occupations of the d shells' natural orbitals, out of 1 for each spin, with U = 1 eV on Cr: Cr, majority 0.98 × 3, 0.30 × 2 and minority 0.25, 0.24, 0.11, 0.10, 0.09.", "The band gap is indirect, from the zone-boundary point k = (0.5, 0, 0.5) to Γ. The least direct gap lies at Γ. Here k is in the reciprocal axes of the conventional cell."]}, "run_times": {"relaxation_and_ground_state": ["The learned potential PET-OMat, first guess at the structure, which DFT may not use (20 atoms): 9 s on 4 vCPUs (Intel Xeon).", "Our DFT code, r²SCAN+U single point, 12 runs (20 atoms): from 12 s (54 k-points, light settings) to 63 s (200 k-points, spin-polarised) on 4 vCPUs, summing to 4.7 min.", "Our DFT code, r²SCAN+U single point, 13 runs (spin-polarised, light settings): from 10 s (20 atoms, 54 k-points) to 25 s (40 atoms, 24 k-points) on 16 vCPUs (AMD EPYC), summing to 3.8 min.", "Our DFT code, r²SCAN+U relaxation, 2 runs (20 atoms, 54 k-points, spin-polarised): 24 s (6 steps) and 1.9 min (5 steps) on 4 vCPUs (AMD EPYC).", "Our DFT code, r²SCAN+U single point with band energies (20 atoms, 200 k-points, bands at 101 k-points, spin-polarised): 4 s on one H100 GPU.", "Our DFT code, r²SCAN+U single point with band energies (20 atoms, 200 k-points, bands at 56 k-points, spin-polarised): 79 s on 4 vCPUs (Intel Xeon Platinum 8375C).", "Together these used 95 vCPU-minutes and 4 s of an H100."]}}